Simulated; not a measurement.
{"formula": "Sr6CaSn(BO3)6", "space_group": "R-3", "property": "phonon spectrum", "method": {"name": "harmonic phonons by finite displacements in r²SCAN", "program": "The DFT code for the forces and phonopy 4.13 for the interpolation, with our own scripts for the force constants and sums", "known_error": "In our tests of r²SCAN on insulators without moments, the highest optical frequency at Γ, without any longitudinal shift, was typically 1.3% from the measured one (91 crystals) and the entropy at 298 K 1.2% (62), with nine in ten within about 6 and 4%, but one soft polar mode was 30% too low."}, "notes": ["The force constants are from frozen waves at 4 distinct wavevectors, on a superlattice that is at least 15 Å across.", "The LO–TO splitting is from Born charges and ε∞ found by perturbation theory with r²SCAN.", "The optical frequencies at Γ are without the shift of the longitudinal modes.", "The sums over the modes are given whether or not the crystal survives to each temperature, and leave out anharmonicity and thermal expansion.", "An instability between the calculated wavevectors could be missed, as could a weak one to a uniform strain.", "The Debye temperature is that of a Debye spectrum with the same mean frequency, and can lie far from the usual one, which rests on the sound waves.", "The dispersion's lines are in the reciprocal axes of the conventional cell, and run from Γ up to the wave that doubles the primitive cell. A point with * is interpolated, which is least sure for the lowest branches, and can make a real mode imaginary. At ζ = 0 the longitudinal modes have their shift for that direction. Only the lowest and the highest modes are listed, and … stands for the rest.", "Wavevectors q are in the reciprocal axes of the conventional cell. After ≡ comes the shortest equivalent one.", "The values leave out spin–orbit coupling.", "The remaining notes are on the crystal's structure and ground state.", "The gap in r²SCAN is typically 20 to 30% too narrow, by our tests."], "structure": {"cell": {"a": 12.309, "c": 9.203}, "sites": [["Sr", "18f", 0.034, 0.466, 0.3078], ["Ca", "3a", 0, 0, 0], ["Sn", "3b", 0, 0, 0.5], ["B", "18f", 0.0575, 0.1929, 0.2402], ["O", "18f", 0.0091, 0.2636, 0.188], ["O", "18f", 0.031, 0.8675, 0.1598], ["O", "18f", 0.0362, 0.1587, 0.388]], "relaxed_in": "r²SCAN", "starting_structure": "a calculated one from the Materials Cloud three-dimensional crystals database, as copied in the data set Massive Atomic Diversity"}, "values": {"has_imaginary_modes": false, "highest_frequency_cm-1": 1373, "optical_frequencies_at_gamma_cm-1": [85, 85, 89, 94, 95, 95, 99, 116, 124, 124, 133, 133, 140, 144, 146, 150, 150, 168, 168, 181, 181, 182, 187, 187, 194, 194, 201, 208, 209, 209, 219, 219, 231, 234, 236, 236, 244, 244, 261, 267, 274, 274, 278, 289, 289, 292, 292, 314, 314, 321, 321, 329, 357, 360, 373, 374, 374, 582, 582, 583, 583, 583, 586, 623, 623, 623, 627, 639, 639, 733, 733, 740, 750, 750, 754, 927, 930, 930, 940, 940, 949, 1165, 1165, 1176, 1218, 1218, 1269, 1317, 1317, 1331, 1331, 1334, 1347], "highest_longitudinal_frequency_at_gamma_cm-1": 1373, "frequencies_at_zone_boundary_cm-1": {"q = (1/2, 0, 1/2)": [61, 68, 70, 78, 84, 88, 90, 93, 104, 105, 113, 118, 125, 132, 132, 135, 140, 141, 147, 150, 155, 170, 172, 174, 176, 185, 185, 190, 203, 203, 205, 207, 215, 216, 222, 229, 237, 239, 243, 246, 248, 259, 267, 277, 283, 286, 294, 298, 302, 311, 312, 314, 316, 333, 347, 354, 367, 372, 378, 384, 578, 580, 584, 584, 586, 589, 620, 623, 625, 633, 634, 639, 732, 736, 743, 750, 753, 753, 929, 929, 930, 941, 942, 949, 1170, 1192, 1192, 1207, 1218, 1281, 1314, 1330, 1334, 1338, 1342, 1360], "q = (0, 0, 3/2) ≡ (0, 1, 1/2)": [65, 65, 77, 77, 81, 82, 90, 90, 103, 107, 107, 119, 129, 133, 133, 134, 134, 151, 154, 154, 158, 164, 164, 167, 176, 176, 192, 198, 198, 200, 207, 210, 210, 220, 220, 237, 237, 243, 243, 243, 252, 260, 263, 283, 283, 284, 284, 301, 301, 316, 316, 316, 327, 335, 335, 346, 368, 368, 375, 382, 581, 581, 584, 584, 591, 593, 620, 620, 628, 630, 630, 637, 733, 733, 742, 754, 755, 755, 927, 927, 928, 944, 944, 949, 1178, 1178, 1188, 1200, 1200, 1291, 1311, 1318, 1318, 1344, 1366, 1366], "q = (0, 1/2, 1) ≡ (1/2, 1/2, 0)": [68, 72, 76, 78, 82, 87, 87, 95, 102, 108, 108, 116, 125, 128, 134, 138, 140, 144, 150, 153, 155, 162, 165, 175, 175, 182, 184, 188, 198, 204, 204, 215, 217, 222, 226, 229, 233, 239, 241, 253, 258, 267, 272, 274, 278, 288, 290, 294, 300, 302, 304, 321, 323, 325, 341, 360, 364, 373, 375, 390, 578, 580, 584, 585, 589, 591, 620, 624, 629, 629, 635, 636, 732, 736, 742, 752, 753, 759, 927, 929, 930, 941, 943, 947, 1169, 1177, 1181, 1197, 1210, 1294, 1316, 1319, 1320, 1344, 1359, 1368]}, "dispersion_cm-1": {"(ζ, 0, 0)": {"ζ = 0": [0, 0, 0, 85, 89, 93, 94, 95, 95, 99, 116, 124, 128, 133, 133, 140, 144, 146, 150, "…", 1317, 1331, 1331, 1334, 1347, 1373], "ζ = 3/4*": [63, 73, 82, 83, 84, 88, 92, 93, 99, 103, 106, 114, 123, 128, 132, "…", 1318, 1319, 1346, 1358, 1366], "ζ = 3/2": [68, 72, 76, 78, 82, 87, 87, 95, 102, 108, 108, 116, 125, 128, 134, "…", 1319, 1320, 1344, 1359, 1368]}, "(ζ, ζ, 0)": {"ζ = 0": [0, 0, 0, 85, 89, 93, 94, 95, 95, 99, 116, 124, 128, 133, 133, 140, 144, 146, 150, "…", 1317, 1331, 1331, 1334, 1347, 1373], "ζ = 1/3*": [51, 55, 81, 82, 85, 88, 91, 93, 98, 103, 112, 118, 125, 126, 130, "…", 1321, 1323, 1342, 1356, 1370], "ζ = 1/2": [68, 72, 76, 78, 82, 87, 87, 95, 102, 108, 108, 116, 125, 128, 134, "…", 1319, 1320, 1344, 1359, 1368]}, "(0, 0, ζ)": {"ζ = 0": [0, 0, 0, 85, 85, 91, 94, 95, 95, 99, 124, 124, 133, 133, 133, 140, 144, 146, 150, 150, 168, 168, 181, 181, "…", 1291, 1317, 1317, 1331, 1331, 1334, 1349], "ζ = 3/4*": [75, 75, 80, 80, 82, 85, 93, 93, 93, 104, 104, 110, 132, 132, 132, 140, 145, 145, 147, 158, 158, 164, 164, "…", 1306, 1316, 1316, 1318, 1350, 1355, 1355], "ζ = 3/2": [65, 65, 77, 77, 81, 82, 90, 90, 103, 107, 107, 119, 129, 133, 133, 134, 134, 151, 154, 154, 158, 164, 164, "…", 1291, 1311, 1318, 1318, 1344, 1366, 1366]}}, "density_of_states": {"bin_width_cm-1": 100, "percent_of_modes": [9, 21, 21, 12, 0, 6, 6, 6, 0, 6, 0, 3, 3, 6]}, "mean_frequency_cm-1": 471, "mean_frequency_by_element_cm-1": {"Sr": 134, "Ca": 226, "Sn": 218, "B": 895, "O": 469}, "debye_temperature_of_the_mean_frequency_K": 903, "widest_gap_cm-1": 215, "branch_groups": [{"branches": 60, "range_cm-1": [0, 413], "kinetic_energy_percent": {"O": 54, "Sr": 30}}, {"branches": 6, "range_cm-1": [578, 593], "kinetic_energy_percent": {"O": 92}}, {"branches": 6, "range_cm-1": [620, 640], "kinetic_energy_percent": {"O": 87, "B": 11}}, {"branches": 6, "range_cm-1": [732, 759], "kinetic_energy_percent": {"B": 77, "O": 23}}, {"branches": 3, "range_cm-1": [927, 932], "kinetic_energy_percent": {"O": 98}}, {"branches": 3, "range_cm-1": [940, 950], "kinetic_energy_percent": {"O": 99}}, {"branches": 12, "range_cm-1": [1165, 1373], "kinetic_energy_percent": {"B": 73, "O": 27}}], "zero_point_energy_meV_per_atom": 87.5, "vibrational_free_energy_meV_per_atom": {"50 K": 87, "100 K": 86, "200 K": 76, "298 K": 60, "600 K": -22, "1000 K": -183}, "vibrational_entropy_J_per_K_mol_atoms": {"50 K": 1.4, "100 K": 5.2, "200 K": 12.8, "298 K": 19.0, "600 K": 32.6, "1000 K": 44.1}, "isochoric_heat_capacity_J_per_K_mol_atoms": {"50 K": 3.1, "100 K": 8.2, "200 K": 13.8, "298 K": 17.0, "600 K": 21.6, "1000 K": 23.5}, "isochoric_specific_heat_at_298_K_J_per_g_K": 0.523, "mean_on_site_force_constant_N_per_m": {"Sr": 114, "Ca": 139, "Sn": 466, "B": 616, "O": 304}, "rms_displacement_along_one_axis_at_298_K_Å": {"Sr": 0.089, "Ca": 0.082, "Sn": 0.065, "B": 0.079, "O": 0.095}, "rms_displacement_along_one_axis_at_0_K_Å": {"Sr": 0.041, "Ca": 0.047, "Sn": 0.031, "B": 0.053, "O": 0.06}, "rms_displacement_by_axis_at_298_K_Å": {"Sr": {"c": 0.086, "perpendicular to c": 0.091}, "Ca": {"c": 0.078, "perpendicular to c": 0.084}, "Sn": {"c": 0.062, "perpendicular to c": 0.067}, "B": {"c": 0.077, "perpendicular to c": 0.081}, "O": {"c": 0.089, "perpendicular to c": 0.098}}}, "ground_state": {"method": "r²SCAN", "program": "dft", "energy_above_hull_meV_per_atom": 0, "magnetic_order": "none"}, "notes_on_the_results": {"notes": ["The zone's boundary is listed only where a wave doubles the cell. The softest mode there has 62% of its kinetic energy on Sr, 19% on O and 15% on Sn."]}, "run_times": {"this_property": ["r²SCAN single point (32 atoms, 32 k-points): 30 s on 4 vCPUs (AMD EPYC).", "r²SCAN single point, 149 runs: from 9 s (32 atoms, 32 k-points) to 81 s (64 atoms, 16 k-points) on 16 vCPUs, summing to 58 min.", "r²SCAN DFPT permittivity and Born charges with their ground state (32 atoms, 3×3×3 k-mesh, further k-points of its own for the field's response): 24 s on 16 vCPUs (AMD EPYC).", "phonopy, phonon spectrum and thermal properties from given force constants (32 atoms): 17 s on 4 vCPUs (Intel Xeon).", "phonopy, phonon density of states from given force constants (32 atoms): 3 s on 4 vCPUs (Intel Xeon).", "phonopy, phonon dispersion from given force constants (32 atoms): 2 s on 4 vCPUs (Intel Xeon).", "Together these used 16 vCPU-hours."]}}